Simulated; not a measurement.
{"formula": "Pt", "space_group": "Fm-3m", "property": "relaxed structure and ground state", "method": {"name": "vdW-DF3-opt2", "program": "VASP 6.6.1", "in_general": "The crystal is relaxed with density functional theory in VASP, a plane-wave PAW code, using vdW-DF3-opt2, a nonlocal van der Waals functional, with spin. DFT starts from a learned potential's guess (PET-MAD or PET-OMat) where that lies near the starting structure, and from the starting structure too where the guess goes far. A few collinear magnetic orders are tried wherever a moment survives, and the relaxation keeps the starting symmetry unless such an order lowers it. All this is at 0 K, for perfectly ordered crystals, without zero-point energy, spin–orbit coupling or a Hubbard U. VASP gives the energies, forces and stresses, and our own optimiser moves the atoms and the cell, with the stress corrected for the finite cutoff."}, "structure": {"cell": {"a": 3.946}, "sites": [["Pt", "4a", 0, 0, 0]], "relaxed_in": "vdW-DF3-opt2", "starting_structure": "a measured one from the Crystallography Open Database", "before_relaxation": {"space_group": "Fm-3m", "cell": {"a": 3.922}, "sites": [["Pt", "4a", 0, 0, 0]]}}, "values": {"volume_Å3_per_atom": 15.37, "density_g_per_cm3": 21.08, "formation_energy_eV_per_atom": 0.0, "band_gap_eV": 0.0, "magnetic_order": "none"}, "measured": ["Measured at an unlisted temperature: a = 3.922 Å (Ochi et al., Inorganic Chemistry, 2013; COD 4334349). The relaxed volume is 1.9% larger."], "notes_on_the_results": {"notes": ["Relaxed Pt: space group Fm-3m, 1 atom in the primitive cell, 15.37 Å³ per atom, 21.08 g/cm³", "Neighbours: Pt has 12 Pt at 2.79 Å [cuboctahedron].", "Formation energy: 0.000 eV per atom, from fcc Pt (space group Fm-3m).", "Magnetism: no moments. No lower state came from starting with parallel or opposed spins. The first, coarse run had moments, which died in the relaxation.", "Band gap (vdW-DF3-opt2): none, so it is a metal. The density of states at the Fermi level, averaged over about 0.1 eV, is 2.00 per eV per atom."]}, "run_times": {"this_calculation": ["VASP, vdW-DF3-opt2 single point, 5 runs (light settings): from 10 s (1 atom, 14×14×14 k-mesh) to 35 s (2 atoms, 1,372 k-points, spin-polarised) on 16 vCPUs, summing to 1.7 min.", "The learned potential PET-OMat, finite-difference Hessian to precondition DFT's relaxation, 3 runs (1 atom): 7 to 8 s each on 4 vCPUs (AMD EPYC), summing to 23 s.", "VASP, vdW-DF3-opt2 relaxation, 3 runs (1 atom): from 36 s to 46 s (both of those: 14×14×14 k-mesh, spin-polarised, 2 steps) on 16 vCPUs (Intel Xeon), summing to 2.0 min.", "VASP, vdW-DF3-opt2 single point with band energies (1 atom, 14×14×14 k-mesh, bands at 232 k-points): 21 s on 16 vCPUs (Intel Xeon).", "Together these used 67 vCPU-minutes."]}}